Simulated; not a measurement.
{"formula": "Cs2CoPd3F12", "space_group": "P-1", "property": "relaxed structure and formation energy", "method": {"name": "r²SCAN+U (U = 2.3 eV on Co)", "program": "dft", "known_error": "On oxides and halides with a U in our tests, it missed measured formation enthalpies by 0.03 eV per atom and volumes by 1% on average. Its competing phases and elements may have used any of our builds. Put on one zero, their energies agreed within 0.13 meV per atom in nine of ten, but about one magnetic run in fifty ended in another state."}, "notes": ["A learned potential took the relaxation's first steps, and DFT finished it. No distortion of lower symmetry was looked for, except any that an order of spins or orbitals brings, so the crystal may be unstable against one.", "The hull is built from a list of measured and predicted phases of these elements, in the same method. Most of those were relaxed by a learned potential and then loosely by DFT, which in a few left the potential's cell as it was.", "The energies of the metals with a U, and of O₂, F₂ and Cl₂, each have a shift that is fitted to measured formation enthalpies.", "In our tests on fluorides of Cr and Co, the method favoured the metal's higher valence by about 0.2 eV per metal atom, which bears on the energy above the hull.", "A label such as Pd1 counts that element's sites, in the structure's order.", "The crystal's structure is within 0.1 Å of space group C2/m.", "The formation energy is relative to bcc Cs, Co's fitted energy, fcc Pd (ferromagnetic in r²SCAN, unlike the real metal; the moments lower that metal by about 10 meV per Pd atom) and F₂'s fitted energy.", "Our list of phases has no other structure of this formula, so none was compared.", "r²SCAN+U can choose the wrong magnetic order, or give one to a crystal that really has none.", "With a U, an order of the d orbitals can distort a crystal far more than it really does."], "caution": "Some of these results are doubtful; see the notes after them.", "structure": {"cell": {"a": 7.335, "b": 7.494, "c": 7.534, "alpha": 63.75, "beta": 60.94, "gamma": 60.84}, "sites": [["Cs", "2i", 0.1074, 0.6267, 0.6264], ["Co", "1a", 0, 0, 0], ["Pd", "1d", 0.5, 0, 0], ["Pd", "1e", 0.5, 0.5, 0], ["Pd", "1f", 0.5, 0, 0.5], ["F", "2i", 0.1526, 0.0865, 0.0833], ["F", "2i", 0.1866, 0.6888, 0.0769], ["F", "2i", 0.1902, 0.0734, 0.6889], ["F", "2i", 0.4084, 0.9288, 0.338], ["F", "2i", 0.4116, 0.3248, 0.3245], ["F", "2i", 0.4123, 0.3395, 0.9242]], "relaxed_in": "r²SCAN+U (U = 2.3 eV on Co)", "before_relaxation": {"source": "a calculated one from the Alexandria database", "space_group": "R-3m", "cell": {"a": 7.619, "c": 18.883}, "sites": [["Cs", "6c", 0, 0, 0.3672], ["Co", "3a", 0, 0, 0], ["Pd", "9d", 0.5, 0, 0.5], ["F", "18h", 0.1252, 0.8748, 0.9448], ["F", "18h", 0.133, 0.867, 0.1986]]}}, "values": {"formation_energy_eV_per_atom": -2.035, "energy_above_hull_meV_per_atom": 20, "band_gap_eV": 0.75, "gap_is_direct": false, "least_direct_gap_eV": 0.81, "density_g_per_cm3": 4.76, "volume_Å3_per_atom": 16.91, "magnetic_order": "ferrimagnetic", "kind_of_order_is_decided_in_this_method": true, "net_moment_μB_per_formula_unit": 5.0, "dimensions_of_bonding": 3, "is_polar": false, "nearest_neighbours_Å": {"Co–F": 1.95, "Pd–F": 1.96, "Cs–F": 3.02}, "neighbours": {"Cs": "11 F at 3.02 to 3.73 Å [7 more F at 3.92 to 4.01 Å]", "Co": "6 F (2 at 1.95, 2 at 2.03 and 2 at 2.04 Å) [CoF₆ octahedron, angles 82 to 98°]", "Pd1": "6 F (2 at 2.12 and 4 at 2.17 Å) [PdF₆ octahedron, angles 82 to 98°]", "Pd2 and Pd3": "6 F at 1.96 to 2.14 Å [PdF₆ octahedron, angles 85 to 95°]", "F1, F2 and F3": "1 Co at 1.95 to 2.04 Å, 1 Pd at 1.96 to 2.12 Å (Co–F–Pd 128 to 141°) and 1 Cs at 3.02 to 3.32 Å", "F4 and F5": "2 Pd at 1.99 to 2.17 Å (130 to 137° apart) and 2 Cs at 3.16 to 3.61 Å", "F6": "2 Pd at 1.98 and 2.17 Å (130° apart) and 1 Cs at 3.25 Å"}, "shortest_distances_of_other_pairs_Å": {"Co–Pd": 3.67, "Pd–Pd": 3.75}, "lowest_mixture_of_other_formulas": [{"formula": "Cs2PdF6", "space_group": "Fm-3m", "share_of_atoms": 0.5, "formation_energy_eV_per_atom": -2.372, "structure_is_from": "the Materials Project"}, {"formula": "PdF2", "space_group": "Pa-3", "share_of_atoms": 0.333, "formation_energy_eV_per_atom": -1.426, "structure_is_from": "the Materials Project"}, {"formula": "CoF2", "space_group": "P4_2/mnm", "share_of_atoms": 0.167, "formation_energy_eV_per_atom": -2.363, "structure_is_from": "the Materials Project"}], "energy_above_that_mixture_meV_per_atom": 20}, "notes_on_the_results": {"notes": ["The crystal's relaxation began in space group R-3m with 18 atoms in the primitive cell, and didn't keep that symmetry.", "Through its 6 F, Co shares corners with 6 Pd. Through its 6 F, each Pd shares corners with 2 Co and 4 Pd (Pd–F–Pd 130 to 137°). That count leaves out Cs.", "The PdF₂ in the mixture lies 2 meV per atom below its usual form, which is in space group P4_2/mnm (COD 2310524).", "Occupations of the d shells' natural orbitals, out of 1 for each spin, with U = 2.3 eV on Co: Co, majority 1.00 × 3, 0.98 × 2 and minority 0.99, 0.96, 0.11, 0.08, 0.04.", "The electrons with a U may settle in several states, and this is the lowest that a search found in this cell. The orbitals with a U have less symmetry than the starting structure, and the atoms were free to follow.", "The band gap runs from the top of the valence bands at the zone-boundary point k = (0.5, 0, 0.5) in the minority spin to the bottom of the conduction bands at the zone-boundary point k = (0, 0.5, 0.5) in the other. The least direct gap within one spin lies at the zone-boundary point k = (0, 0.5, 0). Here k is in the reciprocal axes of the conventional cell.", "The crystal has moments on Pd, which has no U, and in our tests on such compounds the gap in r²SCAN+U was typically a third of HSE06's."]}, "run_times": {"relaxation_and_ground_state": ["The learned potential PET-OMat, first guess at the structure, which DFT may not use (18 atoms): 7 s on 4 vCPUs (AMD EPYC).", "r²SCAN+U single point (18 atoms, 3×3×3 k-mesh, spin-polarised): 47 s on 4 vCPUs (Intel Xeon).", "r²SCAN+U single point, 4 runs (36 atoms, 75 k-points, spin-polarised): 9.3 to 18 min each on 32 vCPUs (Intel Xeon), summing to 57 min.", "r²SCAN+U single point, 8 runs (spin-polarised): from 38 s (18 atoms, 4×4×4 k-mesh, light settings) to 5.8 min (18 atoms, 3×3×3 k-mesh) on 16 vCPUs (Intel Xeon), summing to 16 min.", "r²SCAN+U search for the lowest filling of the orbitals, 4 runs (18 atoms, spin-polarised, light settings): from 40 s (12 k-points) to 4.0 min (2×2×2 k-mesh) on 4 vCPUs (Intel Xeon), summing to 9.3 min.", "r²SCAN+U single point, 9 runs (18 atoms): from 16 s (3×3×3 k-mesh, spin-polarised) to 37 s (36 k-points, spin-polarised) on 4 vCPUs (Intel Xeon), summing to 4.1 min.", "r²SCAN+U single point, 49 runs: from 9 s (18 atoms, 4×4×4 k-mesh, light settings) to 7.5 min (36 atoms, 72 k-points, spin-polarised) on 16 vCPUs, summing to 75 min.", "r²SCAN+U relaxation (18 atoms, 5×5×5 k-mesh, spin-polarised, 18 steps): 19 min on 16 vCPUs (Intel Xeon).", "r²SCAN+U relaxation, 2 runs (36 atoms, 32 k-points, spin-polarised): 26 min (7 steps) and 38 min (6 steps) on 32 vCPUs (Intel Xeon).", "r²SCAN+U relaxation, 11 runs (spin-polarised): from 26 s (18 atoms, 5×5×5 k-mesh, 2 steps) to 22 min (36 atoms, 32 k-points, 10 steps) on 16 vCPUs, summing to 55 min.", "r²SCAN+U single point with band energies, 3 runs (18 atoms, 144 k-points, spin-polarised): from 51 s (bands at 66 k-points) to 1.8 min (bands at 249 k-points) on 16 vCPUs (Intel Xeon), summing to 3.7 min.", "Together these used 111 vCPU-hours."]}}